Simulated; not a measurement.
{"formula": "LaCeO2Se", "space_group": "P3m1", "property": "effective masses", "method": {"name": "r²SCAN without spin–orbit coupling or phonons, as the bare bands' conductivity masses, averaged over each edge's carriers at 300 K", "program": "The DFT code and BoltzTraP2 26.3.1", "known_error": "We have no test on magnets or on bands as narrow as its holes', whose masses depend strongly on the functional, and whose real carriers often hop as small polarons."}, "notes": ["A carrier's mass is the harmonic mean over directions.", "The distance to the next band is the least at one k-point, among the states within 0.1 eV of the edge.", "A density-of-states mass is that of one band with both spins which would hold as many carriers.", "The moments are held in their order, which a real crystal may have lost at 300 K. Another order, even of nearly the same energy, can halve or double a heavy mass.", "Values are capped at 50 mₑ. A heavier mass is only rough, and the interpolation's noise can make it far too light.", "The remaining notes are on the crystal's structure and ground state.", "r²SCAN leaves the 4f electron of trivalent Ce at the Fermi level, which can make an insulator a metal. A partly filled 4f shell has several states in r²SCAN, and a calculation can end in one that is up to 0.1 eV per atom above the lowest.", "Beside the open 4f shell of trivalent Ce, Eu or Yb, the gap in r²SCAN usually opens at the 4f levels, and was 4 to 8 times too narrow in our tests on five oxides.", "r²SCAN can choose the wrong magnetic order, or give one to a crystal that really has none."], "caution": "Some of these results are doubtful; see the notes after them.", "structure": {"cell": {"a": 4.061, "c": 7.136}, "sites": [["La", "1a", 0, 0, 0], ["Ce", "1b", "1/3", "2/3", 0.4219], ["O", "1a", 0, 0, 0.3368], ["O", "1b", "1/3", "2/3", 0.0888], ["Se", "1c", "2/3", "1/3", 0.7072]], "relaxed_in": "r²SCAN", "starting_structure": "a calculated one from the Open Quantum Materials Database"}, "values": {"electron_mass_mₑ": 2.5, "electron_masses_by_direction_mₑ": {"in the ab plane": 2.3, "along c": 3.1}, "electron_density_of_states_mass_mₑ": 2.0, "effective_density_of_conduction_states_at_300_K_per_cm3": 7.3e+19, "conduction_bottom_at": "K", "distance_to_the_next_conduction_band_of_its_spin_eV": 0.35, "distance_to_the_conduction_bottom_of_the_other_spin_eV": 0.25, "hole_mass_mₑ": 38, "hole_masses_by_direction_mₑ": {"in the ab plane": 31, "along c": "over 50"}, "hole_density_of_states_mass_mₑ": 15, "effective_density_of_valence_states_at_300_K_per_cm3": 1.5e+21, "valence_top_at": "H", "distance_to_the_next_valence_band_of_its_spin_eV": 2.05, "distance_to_the_valence_top_of_the_other_spin_eV": 2.0}, "ground_state": {"method": "r²SCAN", "program": "dft", "energy_above_hull_meV_per_atom": 1, "magnetic_order": "ferromagnetic", "kind_of_order_is_decided_in_this_method": false}, "notes_on_the_results": {"notes": ["Holes, whose edge lies at H: 30.6 mₑ in the ab plane and 78 along c, with a harmonic mean of 38.4. Their density-of-states mass, that of one band with both spins which would hold as many carriers as all their valleys do, is 15.1 mₑ. At the edge's own wavevector, the next band of its spin lies 2.96 eV lower. Among the states within 0.1 eV of the edge, that vertical distance falls to about 2.05 eV. The other spin's edge lies about 2.00 eV lower.", "HSE06 puts the valence top at Γ, so the holes' masses may differ from these.", "The gap of these bands, 0.53 eV, is well under HSE06's, 2.64, so their edges may be other states than the real ones, or have other shapes.", "The conduction band may be cerium's 4f, which r²SCAN misplaces.", "The remaining notes are on the crystal's structure and ground state.", "The magnetic order is undecided, since the lowest states are too close to rank with confidence.", "The gap depends on the order: in r²SCAN and on the same k-points, another state, with opposed spins and no net moment, has a gap that is 0.06 eV wider."]}, "run_times": {"this_property": ["r²SCAN single point with band energies, 3 runs (5 atoms, 576 k-points, spin-polarised): from 2.3 min (bands at 16 k-points) to 2.5 min (bands at 98 k-points) on 4 vCPUs (Intel Xeon), summing to 7.2 min.", "r²SCAN single point with band energies, 2 runs (5 atoms, 576 k-points, bands at 320 k-points, spin-polarised): 16 to 58 s each on 16 vCPUs.", "BoltzTraP2, band interpolation and Boltzmann transport (5 atoms, 5 bands, 151 irreducible k-points): 6 s on 4 vCPUs (AMD EPYC).", "Together these used 49 vCPU-minutes."]}}